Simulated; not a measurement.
{"formula": "K6Tl3Cl14", "space_group": "P3", "property": "band gap", "method": {"name": "HSE06, without phonons or spin–orbit coupling, but for the values that name the coupling", "program": "dft", "known_error": "We have no test on such magnets, and in our tests on 44 magnetic insulators of 3d metals HSE06 missed the measured gap by 0.7 eV on average."}, "notes": ["Whether the gap is direct is judged in the zone of the magnetic cell, which is twice as large as the crystal's primitive cell and folds its bands.", "That is with the moments along c, and is only an estimate, since a magnet's band edges may be other states in the two methods.", "The remaining notes are on the crystal's structure and ground state.", "r²SCAN+rVV10 can choose the wrong magnetic order, or give one to a crystal that really has none."], "caution": "The crystal's structure or ground state is in some doubt; see the notes after the results.", "structure": {"cell": {"a": 10.669, "c": 6.848}, "sites": [["K", "3d", 0.0291, 0.4969, 0], ["K", "3d", 0.2881, 0.1648, 0.4424], ["Tl", "1a", 0, 0, 0.0187], ["Tl", "1b", "1/3", "2/3", 0.5523], ["Tl", "1c", "2/3", "1/3", 0.6532], ["Cl", "1a", 0, 0, 0.6323], ["Cl", "1b", "1/3", "2/3", 0.1945], ["Cl", "3d", 0.1192, 0.2672, 0.1784], ["Cl", "3d", 0.2013, 0.7769, 0.6992], ["Cl", "3d", 0.4321, 0.2267, 0.866], ["Cl", "3d", 0.5373, 0.0987, 0.4356]], "relaxed_in": "r²SCAN+rVV10", "starting_structure": "a calculated one from the Alexandria database"}, "values": {"band_gap_eV": 1.08, "gap_type": "indirect", "least_direct_gap_eV": 1.14, "band_gap_with_spin_orbit_eV": 1.08, "sizes_of_the_largest_moments_within_atomic_spheres_μB": {"Tl": 0.23, "Cl": 0.14}}, "ground_state": {"method": "r²SCAN+rVV10", "program": "dft", "energy_above_hull_meV_per_atom": 49, "band_gap_eV": 0.52, "band_gap_with_spin_orbit_eV": 0.52, "magnetic_order": "antiferromagnetic", "kind_of_order_is_decided_in_this_method": false}, "notes_on_the_results": {"notes": ["Spin–orbit coupling doesn't change the gap in r²SCAN+rVV10 on this structure, and so is taken not to change HSE06's.", "The coupling changes the ground state's gap by at most a third, and on average narrows its direct gaps by under a third of the least one, so the bands are taken not to be inverted by it.", "The remaining notes are on the crystal's structure and ground state.", "The magnetic order is undecided, since the lowest states are too close to rank with confidence.", "The gap depends on the order: in r²SCAN+rVV10 and on the same k-points, another state, with a net moment of 1.0 μB per formula unit, has a gap that is 0.17 eV narrower.", "The ground state's band edges weren't searched for again with spin–orbit coupling, so its gap with that may be too wide.", "By the formula's charges, its Tl has a partly filled s shell, so in the real crystal those ions may split into two valences, and have no moments. In our tests the lowest forms of BaBiO₃, SrBiO₃ and BiO₂ had two Bi sites and no moments."]}, "run_times": {"this_property": ["HSE06 single point with band energies (46 atoms, 4 k-points, bands at 7 k-points, spin-polarised): 8.3 min on 32 vCPUs (Intel Xeon)."]}}